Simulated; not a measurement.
{"formula": "Ga2TeS4", "space_group": "I4/m", "property": "electric field gradients and quadrupole couplings", "method": {"name": "r²SCAN+rVV10", "program": "dft", "known_error": "In our tests on 74 crystals, 83 quadrupole couplings of various elements lay typically 10% from the measured ones, and within 25% four times in five, though small ones can be far off."}, "notes": ["The gradients are for atoms at rest. Vzz is the tensor's principal value of largest size. A coupling is the size of eQVzz/h, for the isotope's tabulated quadrupole moment Q (Stone, IAEA, INDC(NDS)-0833, 2021).", "Spin–orbit coupling is left out, which can move the gradients at and beside Te. In our tests it moved some heavy elements' by next to nothing, and Bi's in Bi₂Se₃ by over half.", "The remaining notes are on the crystal's structure and ground state.", "The gap in r²SCAN+rVV10 is typically 20 to 30% too narrow, by our tests."], "values": {"sites": {"Ga": {"Vzz_1e21_V_per_m2": -2.93, "asymmetry": 0.0, "Vzz_axis": "along c", "isotope": "69Ga", "quadrupole_coupling_size_MHz": 12.1, "highest_NQR_line_MHz": 6.06}, "Te": {"Vzz_1e21_V_per_m2": -139, "asymmetry": 0.0}, "S": {"Vzz_1e21_V_per_m2": -6.15, "asymmetry": 0.09, "isotope": "33S", "quadrupole_coupling_size_MHz": 10.3, "highest_NQR_line_MHz": 5.17}}}, "structure": {"cell": {"a": 7.246, "c": 6.138}, "sites": [["Ga", "4d", 0, 0.5, 0.25], ["Te", "2a", 0, 0, 0], ["S", "8h", 0.1662, 0.333, 0]], "relaxed_in": "r²SCAN+rVV10", "starting_structure": "a calculated one from the Alexandria database"}, "ground_state": {"method": "r²SCAN+rVV10", "program": "dft", "energy_above_hull_meV_per_atom": 8, "magnetic_order": "none"}, "notes_on_the_results": {"notes": ["By Löwdin's projections, Ga's p orbital along the axis of Vzz holds 0.55 electrons, and the two across it 0.55 each on average. These counts move charge from anions to cations, so they compare only between sites with like neighbours, and to about 0.03 electron. In our tests an imbalance of under 0.2 electron followed the gradient poorly."]}, "run_times": {"this_property": ["r²SCAN+rVV10 single point with electric field gradients (7 atoms, 256 k-points): 8 s on 4 vCPUs (AMD EPYC).", "r²SCAN+rVV10 single point (7 atoms, 256 k-points): 11 s on 4 vCPUs (AMD EPYC).", "Together these used 76 vCPU-seconds."]}}